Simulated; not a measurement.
{"property": "capture of carriers at a defect's level", "host": "bixbyite Sc₂O₃", "formula": "Sc2O3", "space_group": "Ia-3", "defect": "a vacancy of Sc", "symbol": "v_Sc", "level": "(0/-1)", "lies_on": "site 2 of Sc's 2 kinds (6 O at a mean 2.12 Å in the crystal)", "series": ["Capture at the levels of v_Sc in bixbyite Sc₂O₃", "Capture at the (0/-1) level of v_Sc in bixbyite Sc₂O₃, alone and with a neighbouring defect", "Capture at the (0/-1) level of defects on a site of Sc in bixbyite Sc₂O₃", "Capture at the (0/-1) level of a vacancy on a cation's site, in several hosts"], "method": "Every value is calculated by DFT, and not measured, in our plane-wave PAW DFT code. Each is under its method's name: the screened hybrid HSE06; DD-r²SCAN, which is r²SCAN with a share of 1/ε∞ = 0.235 of unscreened exact exchange; the middle-range hybrid HISS; or plain r²SCAN, whose gap is too narrow. The cell has 160 sites, on r²SCAN's lattice, with one mean-value k-point and smooth cutoffs centred on 510 eV (HSE06 and HISS) and 540 eV (DD-r²SCAN and r²SCAN). Each charge's start came from a search of many sites, shapes and spins in r²SCAN and HSE06, on an earlier build. HSE06 relaxed those starts. To find two states that a downhill path joins, one charge's structure is then given the other charge and relaxed. Each method relaxed both states at those spins, and followed each along the line through the minima, with closed shells kept unpolarised. Lower electronic states were searched for at both minima's structures, and not at the other points. The points take a looser SCF tolerance than the default, which moved a test's energy by under 0.2 meV. Where the carrier leaves its orbital on the defect, the difference of the two curves is extended as a straight line. Levels have Kumagai and Oba's correction (Phys. Rev. B 89, 195205), and count from that method's own band edges. The ions beyond the cell are added, as a second vibration that a point charge displaces, to the relaxation energies, Huang–Rhys factors, light, barriers and cross-sections. Cross-sections follow Alkauskas, Yan and Van de Walle (Phys. Rev. B 90, 075202), on each method's anharmonic curves. All take HSE06's electron–phonon coupling with the bands within 26 meV of the edge, uncorrected for the cell's charge, and a point charge's Sommerfeld factor at HSE06's harmonic mean mass. That analysis is by our own code. There is no spin–orbit coupling, dispersion term, vibrational entropy or narrowing of the gap by vibrations.", "lab_check": {"result": "This kind missed most of the marks that were set before it was compared with measurements. Only its levels passed. The figures are HSE06's, mostly for Si, Ge and GaN, and no gate oxide or silicon nitride was checked.", "levels": "Passed in HSE06 and DD-r²SCAN, and missed in the other two. 55 of 57 were found, and missed by 0.13 eV on average (10% of the gap), and by up to 0.67. DD-r²SCAN's missed by 0.13, HISS's by 0.18 and r²SCAN's by 0.28. Differences within a host missed by 0.14 eV, which is 90% of their mean size, though those over 0.2 eV had the right sign in 93% of pairs. The only three in oxides (Ga₂O₃ and ZnO) were all about 0.4 eV too shallow (34 to 71% of their depth). HSE06's gaps of GaN and AlN are 8% too narrow, and the other hybrids' 5 to 16% too wide. Oxides' gaps may be further off.", "relaxation_energies": "Missed. 20 were too large by 0.17 eV on average (53% of the measured mean), as an offset and not a factor, and the other hybrids' were larger still. In GaN about 0.07 eV of that comes from how the measured ones are defined. Changes within a host were good to 28%, and those over 0.1 eV had the right sign in 96% of pairs. Ten phonon energies were 37% too low, largely as they leave out the ions beyond the cell.", "light": "Missed. All 16 energies were too low, by 0.45 eV on average (17%; DD-r²SCAN's missed by 12% and HISS's by 11%) and by up to 1.3 in ZnO, though changes over 0.2 eV within a host all had the right sign. Ten widths in GaN were within 11% on average, but their order was unreliable.", "cross_sections": "Missed badly. 30 of 44 got a value. The 16 that release under three times their relaxation energy were off by a median factor of 10, and by up to 10⁵. The other 14 were off by a median factor of about 6,000, and by up to 10¹⁰ or more, nearly all too low, as were all 7 at attractive centres.", "barriers": "Missed. The cross-sections' own had a value for only 11, which missed by 0.02 eV on average, or as much as their size. Of the 16 classical barriers on the curves, 8 were under 0.1 eV, and the rest were 0.12 to 2.3 eV. So a high barrier or a small cross-section here doesn't show that the real capture is slow."}, "known_error": "A random sample, of 69 levels of 25 defects, was repeated in HSE06 in a cell about twice as large, at one k-point. In gaps over 2 eV the levels moved by 0.3% of the gap on average, the relaxation energies by 1.5% of their mean and the barriers by 5% of theirs. In narrower gaps those were 1.3%, 7% and 27%, the last mostly in a few cases. Cross-sections typically moved under twofold, but at worst by over 10⁵ (in Ge). By the later, fuller set of those repeats, about one in nine distances between the minima, and one in seven Huang–Rhys factors, moved by 10% or more. Searching 26 crossings in all coordinates changed their barriers by about 20% of their mean, and lowered 5 by over 0.1 eV. In a small cell, VASP's HSE06 repeated 172 sums of the two relaxation energies to 0.3% of their mean in the wider gaps, and to 0.5% in the narrower. In one more it ended in another electronic state, and was 55% higher. A barrier that rests on an extended curve is rough. Searching 61 defects again, with three times the random moves, found a lower state at 7 of their 183 stable charges (4%).", "definitions": "Q is the mass-weighted distance along the straight line from the higher charge's minimum (x = 0) to the lower's (x = 1). A charge's relaxation energy is its energy at the other's structure above its own minimum. Its phonon energy is from the cell's curvature along Q about that minimum, and its Huang–Rhys factor counts the phonons in its relaxation. A barrier on the curves is the least classical energy at which the two states meet, with the carrier at its band's edge. Tunnelling or a crossing off the line can make a real activation energy far lower, and a repulsive centre's field adds to it. Marcus's is (released − λ)²/4λ, for the mean relaxation energy λ, where the two are within twofold. A capture is inverted if it releases more than the final charge's relaxation energy. Light's energies are vertical ones, between the level and that band's edge. They're given where they lie in the gap and both charges keep the carrier on the defect, and don't show that it glows. A width is at half height, for a Gaussian. It takes one vibration along the line for all those in the cell, and so is narrower than they would give wherever soft and stiff ones both take part. A cross-section is for direct capture by many phonons alone, into one final structure, and is the coefficient over √(3kT/m), with the density-of-states mass. It leaves out capture through excited or hydrogen-like states, other vibrations, Auger capture and light, so a real one can be far larger. The carrier is taken to be in its band, though many oxides trap holes by themselves. A host's atom between the sites, with an empty site beside it, has sometimes just swung aside by about 1 Å, with its bonds whole. A small v is a vacancy.", "notes_with_values_in_HSE06_unless_they_name_another_method": ["Some of these results are doubtful; see the notes after them."], "band_gap_eV": {"HSE06": 5.71, "DD-r²SCAN": 6.71, "HISS": 6.65, "r²SCAN": 4.44}, "level_above_valence_band_eV": {"HSE06": 2.01, "DD-r²SCAN": 2.5, "HISS": 2.52, "r²SCAN": 1.21}, "distance_between_the_minima_u½Å": {"HSE06": 2.19, "DD-r²SCAN": 2.17, "HISS": 2.18, "r²SCAN": 2.1}, "longest_move_of_an_atom_Å": {"HSE06": 0.13, "DD-r²SCAN": 0.12, "HISS": 0.12, "r²SCAN": 0.12}, "part_of_each_relaxation_energy_from_ions_beyond_the_cell_eV": 0.29, "states": [{"charge": 0, "net_spin_μB": 1, "structure_in_HSE06": "A 6-fold site of Sc is empty. Of the host's other atoms, these have drawn together: O–O from 2.84 to 1.30 Å. Of the host's other atoms, these have drawn apart: Sc–O from 2.16 to 3.06 Å and Sc–O from 2.16 to 3.06 Å.", "relaxation_energy_eV": {"HSE06": 1.47, "DD-r²SCAN": 1.57, "HISS": 1.67, "r²SCAN": 1.04}, "phonon_energy_meV": {"HSE06": 49, "DD-r²SCAN": 51, "HISS": 52, "r²SCAN": 45}, "Huang_Rhys_factor": {"HSE06": 28.0, "DD-r²SCAN": 28.0, "HISS": 30.0, "r²SCAN": 20.0}}, {"charge": -1, "net_spin_μB": 0, "structure_in_HSE06": "A 6-fold site of Sc is empty. Of the host's other atoms, these have drawn together: O–O from 2.84 to 1.46 Å. Of the host's other atoms, these have drawn apart: Sc–O from 2.16 to 3.00 Å and Sc–O from 2.16 to 3.00 Å.", "relaxation_energy_eV": {"HSE06": 1.58, "DD-r²SCAN": 1.64, "HISS": 1.7, "r²SCAN": 1.4}, "phonon_energy_meV": {"HSE06": 48, "DD-r²SCAN": 49, "HISS": 50, "r²SCAN": 46}, "Huang_Rhys_factor": {"HSE06": 30.0, "DD-r²SCAN": 31.0, "HISS": 32.0, "r²SCAN": 27.0}}], "electron_capture": {"reaction": "v_Sc(0) + e⁻ → v_Sc(-1)", "centre": "neutral", "energy_released_eV": {"HSE06": 3.69, "DD-r²SCAN": 4.21, "HISS": 4.14, "r²SCAN": 3.23}, "Marcus's_barrier_eV": {"HSE06": 0.77, "DD-r²SCAN": 1.06, "HISS": 0.89, "r²SCAN": 0.83}, "emitted_light_eV": {"HSE06": 2.11, "DD-r²SCAN": 2.57, "HISS": 2.43, "r²SCAN": 1.83}, "its_width_at_0_K_eV": {"HSE06": 0.69, "DD-r²SCAN": 0.71, "HISS": 0.72, "r²SCAN": 0.65}, "absorbed_light_that_frees_the_carrier_eV": {"HSE06": 5.17, "DD-r²SCAN": 5.78, "HISS": 5.81, "r²SCAN": 4.27}, "doubts_on_the_cross_section": "The coupling along the line is very weak, as it is where symmetry forbids it, so other vibrations, or a band just past the edge, may carry the capture.", "direct_multiphonon_cross_section_at_300_K_cm²": {"HSE06": "under 1e-24", "DD-r²SCAN": "under 1e-24", "HISS": "under 1e-24", "r²SCAN": "under 1e-24"}, "in_HSE06": {"coupling_eV_per_u½Å": 0.0, "coupling_taken_at": "v_Sc(-1)", "Sommerfeld_factor_at_300_K": 1.0}}, "hole_capture": {"reaction": "v_Sc(-1) + h⁺ → v_Sc(0)", "centre": "attractive", "energy_released_eV": {"HSE06": 2.01, "DD-r²SCAN": 2.5, "HISS": 2.52, "r²SCAN": 1.21}, "barrier_rests_on_an_extended_curve_in": "HSE06, DD-r²SCAN, HISS and r²SCAN", "barrier_on_the_curves_eV": {"HSE06": 0.07, "r²SCAN": 0.01}, "Marcus's_barrier_eV": {"HSE06": 0.04, "DD-r²SCAN": 0.12, "HISS": 0.1, "r²SCAN": 0.0}, "emitted_light_eV": {"HSE06": 0.54, "DD-r²SCAN": 0.93, "HISS": 0.84, "r²SCAN": 0.16}, "its_width_at_0_K_eV": {"DD-r²SCAN": 0.64}, "absorbed_light_that_frees_the_carrier_eV": {"HSE06": 3.6, "DD-r²SCAN": 4.14, "HISS": 4.22, "r²SCAN": 2.61}, "doubts_on_the_cross_section": "A value over 6.2e-15 cm² passes what s-wave scattering allows at 300 K, so it only shows that the capture is very fast.", "direct_multiphonon_cross_section_at_300_K_cm²": {"HSE06": 2.1e-14, "DD-r²SCAN": 1.9e-15, "HISS": 5.1e-15, "r²SCAN": 8.7e-14}, "its_range_among_the_hybrids_in_decades": 1.0, "in_HSE06": {"coupling_eV_per_u½Å": 0.016, "coupling_taken_at": "v_Sc(0)", "Sommerfeld_factor_at_300_K": 13.0, "coefficient_at_300_K_cm³_per_s": 9.4e-08, "cross_section_cm²": {"150 K": 3.3e-14, "450 K": 1.8e-14}, "its_activation_energy_near_300_K_eV": -0.01}}, "agreement_between_methods": {"the_level_lies": {"in the gap's lower half": "HSE06, DD-r²SCAN, HISS and r²SCAN"}, "the_lower_barrier_on_the_curves_is": {"the hole's": "HSE06, DD-r²SCAN, HISS and r²SCAN"}, "the_electron's_capture_is": {"inverted": "HSE06, DD-r²SCAN, HISS and r²SCAN"}, "the_hole's_capture_is": {"inverted": "HSE06, DD-r²SCAN, HISS and r²SCAN"}, "range_of_λ_among_the_hybrids_as_percent_of_its_mean": 10}, "atoms_in_HSE06": {"orbital_that_takes_the_carrier": "By Löwdin's projections at x = 0.5 and one k-point, which can make like atoms differ, it has 42% on O1 (mostly p) and 42% on O2 (mostly p), and 1% on the half of the atoms that is furthest from the defect.", "bonds_and_near_distances_that_change_most_Å_from_0_to_-1": ["Sc3–O2 2.441 → 2.246", "Sc4–O1 2.441 → 2.247", "Sc2–O1 2.405 → 2.211", "Sc1–O2 2.405 → 2.211", "O3–O1 3.915 → 4.082", "O4–O2 3.915 → 4.082", "O1–O2 1.304 → 1.461", "O6–O1 3.577 → 3.698", "Sc3–O7 2.032 → 2.110"], "shortest_distances_between_a_vacancy's_neighbours_Å": ["O–O 1.30 → 1.46 (2.84 in the perfect crystal)", "O–O 3.00 → 3.02 (2.74 in the perfect crystal)", "O–O 3.00 → 3.02 (2.74 in the perfect crystal)", "O–O 3.03 → 3.05 (2.73 in the perfect crystal)", "O–O 3.03 → 3.05 (2.73 in the perfect crystal)", "O–O 3.20 → 3.31 (2.73 in the perfect crystal)"], "columns": "atom | place at x = 0, in Å from the defect's middle | move to x = 1, in Å | moments at x = 0 and 1, in μB | Bader charges likewise", "nearest_atoms": ["O1 | 0.49 1.75 0.43 | 0.07 0.08 0.04 | 0.46 0.00 | -0.44 -0.77", "O2 | -0.49 1.75 -0.43 | -0.07 0.08 -0.04 | 0.46 0.00 | -0.44 -0.77", "O3 | -1.27 -1.16 -1.52 | 0.00 -0.07 0.00 | 0.01 0.00 | -1.38 -1.38", "O4 | 1.27 -1.16 1.52 | 0.00 -0.07 0.00 | 0.01 0.00 | -1.38 -1.38", "O5 | 1.75 -0.87 -1.43 | 0.01 -0.03 -0.01 | 0.00 0.00 | -1.36 -1.36", "O6 | -1.75 -0.87 1.43 | -0.01 -0.03 0.01 | 0.00 0.00 | -1.36 -1.36", "Sc1 | -2.53 2.89 0.10 | 0.10 -0.04 -0.01 | 0.01 0.00 | 2.13 2.14", "Sc2 | 2.53 2.89 -0.10 | -0.10 -0.04 0.01 | 0.01 0.00 | 2.13 2.14", "Sc3 | -0.26 2.92 -2.56 | -0.02 -0.04 0.12 | 0.01 0.00 | 2.13 2.14", "Sc4 | 0.26 2.92 2.56 | 0.02 -0.04 -0.12 | 0.01 0.00 | 2.13 2.14", "O7 | -1.06 4.12 -3.99 | 0.00 -0.01 0.03 | 0.00 0.00 | -1.42 -1.43"]}, "curves_in_HSE06": {"columns": "x | Q in u½Å | the cell's energy in eV above its own minimum, of v_Sc(0) | of v_Sc(-1). Brackets mark a point that the curve leaves out, as one charge's electrons are changing their state there or before it, and a dash one that wasn't obtained.", "points": ["-1.26 | -2.75 | 2.629 | 6.903", "-0.95 | -2.08 | 1.422 | 5.073", "-0.64 | -1.40 | 0.618 | 3.548", "-0.33 | -0.71 | 0.153 | 2.295", "0.00 | 0.00 | 0.000 | 1.298", "0.25 | 0.55 | 0.083 | 0.730", "0.50 | 1.10 | 0.322 | 0.325", "0.75 | 1.64 | 0.701 | 0.082", "1.00 | 2.19 | 1.188 | 0.000", "1.33 | 2.91 | (1.736) | 0.144", "1.67 | 3.65 | – | 0.609", "2.00 | 4.39 | – | 1.412", "2.35 | 5.14 | – | 2.613"]}, "host_crystal": {"primitive_cell_Å": ["4.9169 4.9169 4.9169", "4.9169 -4.9169 -4.9169", "-4.9169 4.9169 -4.9169"], "supercell_matrix": [[1, 2, 1], [-2, -1, -1], [-1, 0, 1]], "nearest_image_Å": 13.9, "means_over_directions_in_r²SCAN": {"optical_permittivity": 4.26, "static_permittivity": 15.6, "mean_longitudinal_optical_phonon_meV": 87}, "masses_of_one_band_and_valley_in_HSE06": {"electron": {"density_of_states": 1.1, "harmonic_mean": 1.1}, "hole": {"density_of_states": 6.8, "harmonic_mean": 1.6}}}, "notes_on_the_results": {"notes_with_values_in_HSE06_unless_they_name_another_method": ["v_Sc(-1) is never the lowest charge (a negative U), by at least 0.23 eV: 0 and -3 are equal at 1.78 eV from the valence band's edge, though their lowest states and its own aren't all on one kind of site."]}, "run_times": ["HSE06 relaxation and search for lower electronic states in our DFT code, 3 runs (159 atoms): 25 to 27 s each on one H100.", "HSE06 in our DFT code: both charges' relaxations, the points of both curves, and the searches for lower electronic states (159 atoms): 175 s on one H100.", "HSE06 relaxation of the perfect supercell, and band edges in the primitive cell, in our DFT code (160 atoms): 14 s on one H100.", "HSE06 electron–phonon couplings with the band edges in our DFT code (159 atoms): 157 s on one H100.", "DD-r²SCAN in our DFT code: both charges' relaxations, the points of both curves, and the searches for lower electronic states (159 atoms): 226 s on one H100.", "DD-r²SCAN relaxation of the perfect supercell, and band edges in the primitive cell, in our DFT code (160 atoms): 17 s on one H100.", "HISS in our DFT code: both charges' relaxations, the points of both curves, and the searches for lower electronic states (159 atoms): 296 s on one H100.", "HISS relaxation of the perfect supercell, and band edges in the primitive cell, in our DFT code (160 atoms): 27 s on one H100.", "r²SCAN in our DFT code: both charges' relaxations, the points of both curves, and the searches for lower electronic states (159 atoms): 1,001 s on 32 vCPUs (Intel Xeon).", "r²SCAN relaxation of the perfect supercell, and band edges in the primitive cell, in our DFT code (160 atoms): 42 s on 32 vCPUs (AMD EPYC)."]}